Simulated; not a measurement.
{"formula": "Tl5MnCl8", "space_group": "Cmmm", "property": "effective masses", "method": {"name": "r²SCAN+U+rVV10 without spin–orbit coupling or phonons, as the bare bands' conductivity masses, averaged over each edge's carriers at 300 K", "program": "The DFT code and BoltzTraP2 26.3.1"}, "notes": ["A carrier's mass is the harmonic mean over directions.", "The distance to the next band is the least at one k-point, among the states within 0.1 eV of the edge.", "The moments are held in their order, which a real crystal may have lost at 300 K. Another order, even of nearly the same energy, can halve or double a heavy mass.", "Values are capped at 50 mₑ. A heavier mass is only rough, and the interpolation's noise can make it far too light.", "These masses can depend strongly on the U, and with the same U two codes differed by a quarter in one of our tests. Real carriers in such a crystal may hop as small polarons, which are left out.", "The remaining notes are on the crystal's structure and ground state.", "In our tests on five chlorides and bromides, the gap in r²SCAN with a U was up to 1.5 eV too narrow.", "r²SCAN+U+rVV10 can choose the wrong magnetic order, or give one to a crystal that really has none."], "caution": "Some of these results are doubtful; see the notes after them.", "structure": {"cell": {"a": 8.818, "b": 12.488, "c": 8.838}, "sites": [["Tl", "2a", 0, 0, 0], ["Tl", "8m", 0.25, 0.25, 0.2523], ["Mn", "2d", 0, 0, 0.5], ["Cl", "4i", 0, 0.2523, 0], ["Cl", "4j", 0, 0.21, 0.5], ["Cl", "8o", 0.1879, 0, 0.3152]], "relaxed_in": "r²SCAN+U+rVV10 (U = 1.7 eV on Mn)", "starting_structure": "a calculated one, made by putting other elements into a structure from the Materials Project or the Crystallography Open Database and relaxing it with the learned potential PET-OMat"}, "values": {"electron_mass_mₑ": 31, "electron_masses_by_direction_mₑ": {"along b": 17, "along a": 27, "along c": "over 50"}, "electron_density_of_states_mass_mₑ": 10, "effective_density_of_conduction_states_at_300_K_per_cm3": 8.5e+20, "distance_to_the_next_conduction_band_of_its_spin_eV": 2.57, "hole_mass_mₑ": 0.8, "hole_masses_by_direction_mₑ": {"along a": 0.52, "along c": 0.6, "along b": 6.3}, "hole_density_of_states_mass_mₑ": 1.6, "effective_density_of_valence_states_at_300_K_per_cm3": 5.3e+19, "distance_to_the_next_valence_band_of_its_spin_eV": 0.0}, "ground_state": {"method": "r²SCAN+U+rVV10", "program": "dft", "energy_above_hull_meV_per_atom": 115, "magnetic_order": "antiferromagnetic", "kind_of_order_is_decided_in_this_method": false}, "notes_on_the_results": {"notes": ["Electrons: 17.0 mₑ along b, 26.7 along a and 3200 along c, with a harmonic mean of 31.1. Their density-of-states mass, with all bands and valleys, is 10.5 mₑ. At the edge's own wavevector, the next band of its spin lies 2.65 eV higher. Among the states within 0.1 eV of the edge, that vertical distance falls to about 2.57 eV.", "The gap of these bands, 0.12 eV, is well under HSE06's, 0.92, but HSE06 can overstate the gaps of such compounds, so either may be the nearer.", "The real crystal may be a metal, without these band edges.", "The magnetic cell is twice as large as the crystal's primitive cell. That folds the bands, so the next band can be the same one, brought from another wavevector.", "The remaining notes are on the crystal's structure and ground state.", "The magnetic order is undecided, since the lowest states are too close to rank with confidence.", "The ground state's band edges weren't searched for again with spin–orbit coupling, so its gap with that may be too wide."], "on_the_method": {"known_error": "We have no test on magnets or on bands as narrow as its electrons', whose masses depend strongly on the functional and the U, and whose real carriers often hop as small polarons."}}, "run_times": {"this_property": ["r²SCAN+U+rVV10 single point with band energies, 7 runs (28 atoms, 96 k-points, spin-polarised): from 54 s (bands at 20 k-points) to 5.6 min (bands at 320 k-points) on 16 vCPUs (Intel Xeon), summing to 25 min.", "BoltzTraP2, band interpolation and Boltzmann transport (28 atoms, 10 bands, 602 irreducible k-points): 6 s on 4 vCPUs (Intel Xeon).", "Together these used 6.6 vCPU-hours."]}}